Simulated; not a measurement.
{"formula": "Sr4V2O4(Se2O5)(SeO3)4", "space_group": "Fdd2", "property": "relaxed structure and ground state", "method": {"name": "HSEsol", "program": "dft", "in_general": "The crystal is relaxed with density functional theory in a plane-wave PAW code, using HSEsol, a hybrid of PBEsol with a quarter of exact exchange at short range, with spin. DFT starts from a learned potential's guess (PET-MAD or PET-OMat) where that lies near the starting structure, and from the starting structure too where the guess goes far. A few collinear magnetic orders are tried wherever a moment survives, and the relaxation keeps the starting symmetry unless such an order lowers it. All this is at 0 K, for perfectly ordered crystals, without zero-point energy, spin–orbit coupling, a Hubbard U or long-range dispersion forces. Here r²SCAN relaxes each crystal first and searches its magnetic orders. HSEsol then relaxes it again on a coarser k-mesh, and its energy is corrected to the usual mesh by the change that r²SCAN shows between the two. In HSE06, where we tested it, that leaves an error of about 2 meV per atom in an insulator, and up to 20 in a metal. Where both functionals give a crystal no moments and a gap of over 0.15 eV, and r²SCAN shows that the coarser mesh displaces its structure, that is corrected in the same way.", "caveats": ["HSEsol keeps HSE06's screening length, which HSE06's authors chose partly by its agreement with 13 solids' measured band gaps, and this crystal may have been among them."]}, "values": {"volume_Å3_per_atom": 14.68, "density_g_per_cm3": 4.33, "formation_energy_eV_per_atom": -1.872, "band_gap_eV": 4.23, "least_direct_gap_eV": 4.23, "magnetic_order": "none"}, "structure": {"cell": {"a": 12.005, "b": 25.305, "c": 12.761}, "sites": [["Sr", "16b", 0.1075, 0.2138, 0], ["Sr", "16b", 0.1216, 0.3753, 0.9762], ["V", "16b", 0.107, 0.1304, 0.2562], ["Se", "16b", 0.1, 0.0622, 0.9583], ["Se", "16b", 0.107, 0.4493, 0.7238], ["Se", "16b", 0.1249, 0.0211, 0.5072], ["O", "8a", 0, 0, 0.4417], ["O", "16b", 0.015, 0.423, 0.5311], ["O", "16b", 0.0347, 0.4052, 0.7986], ["O", "16b", 0.0395, 0.2138, 0.5544], ["O", "16b", 0.0472, 0.0521, 0.8377], ["O", "16b", 0.0585, 0.1644, 0.1603], ["O", "16b", 0.074, 0.0478, 0.616], ["O", "16b", 0.0707, 0.155, 0.3981], ["O", "16b", 0.0788, 0.2138, 0.8012], ["O", "16b", 0.082, 0.3283, 0.4615], ["O", "16b", 0.0871, 0.3707, 0.188]], "relaxed_in": "HSEsol", "starting_structure": "a measured one from the Crystallography Open Database", "before_relaxation": {"space_group": "Fdd2", "cell": {"a": 12.158, "b": 25.161, "c": 12.859}, "sites": [["Sr", "16b", 0.1094, 0.2143, 0], ["Sr", "16b", 0.1212, 0.3794, 0.9769], ["V", "16b", 0.1055, 0.1305, 0.2555], ["Se", "16b", 0.098, 0.061, 0.9578], ["Se", "16b", 0.1099, 0.4502, 0.7235], ["Se", "16b", 0.1206, 0.0255, 0.5062], ["O", "8a", 0, 0, 0.4412], ["O", "16b", 0.0166, 0.4251, 0.53], ["O", "16b", 0.0352, 0.4066, 0.7971], ["O", "16b", 0.0388, 0.2139, 0.5562], ["O", "16b", 0.0476, 0.0522, 0.8357], ["O", "16b", 0.0553, 0.1654, 0.1604], ["O", "16b", 0.0653, 0.0527, 0.6126], ["O", "16b", 0.0691, 0.1548, 0.3994], ["O", "16b", 0.0763, 0.2198, 0.8026], ["O", "16b", 0.0809, 0.3288, 0.4579], ["O", "16b", 0.0894, 0.3703, 0.1901]]}}, "measured": ["Measured at an unlisted temperature: a = 12.158 Å, b = 25.161 Å and c = 12.859 Å (Yeon et al., Inorganic Chemistry, 2011; COD 4327890). The relaxed volume is 1.4% smaller. In the measured cell, the relaxed fractional coordinates put every atom within 0.17 Å of its measured place."], "notes_on_the_results": {"notes": ["Relaxed Sr₄V₂O₄(Se₂O₅)(SeO₃)₄: space group Fdd2, 66 atoms in the primitive cell, 14.68 Å³ per atom, 4.33 g/cm³", "Neighbours: Sr1 has 9 O at 2.47 to 3.12 Å. Sr2 has 8 O (7 at 2.50 to 2.74 and 1 at 3.13 Å) [1 more O at 3.31 Å]. V has 5 O (2 at 1.61 and 3 at 1.90 to 2.00 Å, the nearest two 110° apart). Se1, Se2 and Se3 have 3 O at 1.65 to 1.80 Å [SeO₃ trigonal pyramid]. O1 has 2 Se at 1.80 Å (125° apart). O2 has 1 Se at 1.71 Å and 1 V at 1.90 Å (Se–O–V 133°). O3 and O8 have 1 Se at 1.71 Å, 1 V at 1.96 to 2.00 Å (Se–O–V 125 to 128°) and 1 Sr at 2.61 to 2.63 Å. O4 has 1 Se at 1.66 Å and 2 Sr at 2.64 and 3.13 Å. O5 and O11 have 1 Se at 1.68 Å and 3 Sr at 2.53 to 2.75 Å. O6 and O10 have 1 V at 1.61 Å and 1 Sr at 2.47 to 2.56 Å. O7 has 1 Se at 1.66 Å and 3 Sr (1 at 2.50, 1 at 2.85 and 1 at 3.12 Å). O9 has 1 Se at 1.65 Å and 2 Sr at 2.51 and 2.56 Å. The shortest Sr–Se distance is 3.38 Å, Sr–V 3.84 Å and Sr–Sr 3.88 Å.", "DFT ends in this structure both from the starting structure and from a learned potential's guess. Those two relaxations were in r²SCAN, from whose result HSEsol went on.", "Formation energy: −1.872 eV per atom, from fcc Sr (space group Fm-3m, ferromagnetic in the lowest state that our search found in HSEsol, unlike the real metal), bcc V (space group Im-3m, ferromagnetic in the lowest state that our search found in HSEsol, unlike the real metal), trigonal Se (space group P3_121) and O₂ molecules.", "Magnetism: no moments.", "r²SCAN had relaxed the crystal to 15.04 Å³ per atom.", "Band gap (HSEsol): 4.23 eV, direct, at Γ. On this structure r²SCAN's gap is 3.10 eV, and direct."]}, "run_times": {"this_calculation": ["The learned potential PET-OMat, first guess at the structure, which DFT may not use (66 atoms): 19 s on 4 vCPUs (AMD EPYC).", "r²SCAN single point, 4 runs (66 atoms): from 36 s (45 k-points) to 54 s (9 k-points, spin-polarised) on 16 vCPUs, summing to 3.0 min.", "r²SCAN single point (66 atoms, 9 k-points): 37 s on 4 vCPUs (AMD EPYC).", "r²SCAN relaxation, 2 runs (66 atoms, 9 k-points, 8 steps): 51 to 55 s each on 16 vCPUs (Intel Xeon).", "HSEsol relaxation (66 atoms, 9 k-points, 8 steps): 31 min on 32 vCPUs (Intel Xeon).", "r²SCAN single point with band energies, 2 runs (66 atoms, 9 k-points): 63 s (bands at 27 k-points) and 2.0 min (bands at 41 k-points) on 16 vCPUs.", "HSEsol single point with band energies (66 atoms, 9 k-points, bands at 1 k-point): 4.6 min on 32 vCPUs (AMD EPYC).", "Together these used 21 vCPU-hours."]}}